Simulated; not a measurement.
{"formula": "Pb0.938Fe0.062S", "space_group": "Fm-3m", "property": "random alloy", "of": {"alloy": "Pb1-xFexS", "x": 0.062}, "method": {"name": "r²SCAN+rVV10 on a special quasirandom cell of 64 atoms, at 0 K and without the entropy of mixing; the gap is HSE06's without spin–orbit coupling, from that cell's highest filled level to its lowest empty one", "program": "The DFT code, and icet 4.0 for the arrangement", "known_error": "In our tests on 44 magnetic insulators of 3d metals, HSE06 missed the measured gap, mostly an edge of absorption, by 0.7 eV on average, and was usually too wide."}, "notes": ["The gap is that of one small arrangement, whose outermost levels may lie on a few atoms, so it can differ in a larger cell.", "In our tests two codes' mixing energies differed by up to 1.3 meV per atom, which here would be 0.04 eV in the interaction parameter.", "The cell's spins were started in the antiferromagnetic order that was found for FeS. No other start was tried, so a lower state may exist, and a real alloy's spins may be disordered. The mixing energy is taken from each end member's own lowest state, which for PbS has no moments.", "Without a U, r²SCAN's gap in a compound with moments on an open d shell can be several times too narrow, or missing.", "HSE06 can hold up the moments of an open d shell, and open a false gap in a compound that is really a metal, or make a real gap far too wide.", "r²SCAN+rVV10 can choose the wrong magnetic order for an end member, or give one to a crystal that really has none.", "Spin–orbit coupling is left out, which may narrow the gap.", "The cell holds only 2 Fe atoms, so it is a rough stand-in for a random alloy.", "The distances are means over each shared site's 6 nearest atoms."], "caution": "Some of these results are doubtful; see the notes after them.", "values": {"band_gap_eV": 0.84, "mixing_energy_meV_per_atom": 21.3, "interaction_parameter_eV_per_shared_site": 0.728, "formation_energy_eV_per_atom": -0.632, "net_spin_moment_μB_per_atom": 0.0, "mean_sizes_of_spin_moments_in_atomic_spheres_μB": {"Fe": 3.37}, "density_g_per_cm3": 7.38, "volume_Å3_per_atom": 25.85, "volume_above_vegards_law_percent": 1.8, "mean_nearest_neighbour_distances_Å": {"Pb–S": 2.98, "Fe–S": 2.8}}, "structure": {"cell": {"a": 5.914}, "sites": [[{"Pb": 0.938, "Fe": 0.062}, "4a", 0, 0, 0], ["S", "4b", 0.5, 0.5, 0.5]], "relaxed_in": "r²SCAN+rVV10", "starting_structure": "one between the relaxed PbS and FeS, both begun in the structure of PbS, which is a measured one from the Crystallography Open Database"}, "ground_state": {"method": "r²SCAN+rVV10", "program": "dft", "energy_above_hull_meV_per_atom": 30}, "notes_on_the_results": {"notes": ["Those differ slightly, which adds to the error of any difference between the runs, and can by itself fail a check.", "By a learned potential, FeS would distort in this structure and gain 211 meV per atom. Its energy and volume leave that out, while the alloy's cell was free to distort, so the mixing energy may be too low, and the departure from Vegard's law may be the distortion's.", "Among measured and predicted phases the hull is of PbS (Fm-3m) and FeS (P4/nmm), and lies 9 meV per atom below the end members in this structure, from which the mixing energy is taken.", "The structure is the supercell's average, in PbS's symmetry, and the atoms lie up to 0.60 Å from its sites. A learned potential took the relaxation's first steps, and DFT finished it.", "The formation energy is relative to fcc Pb, ferromagnetic bcc Fe and orthorhombic S₈."]}, "run_times": {"this_property": ["r²SCAN+rVV10 single point, 2 runs (2 atoms, 6×6×6 k-mesh): 3 s and 5 s (spin-polarised) on 4 vCPUs (Intel Xeon 6975P-C).", "r²SCAN+rVV10 relaxation, 2 runs (2 atoms): 5 s (7×7×7 k-mesh, 5 steps) and 5 s (9×9×9 k-mesh, 4 steps) on 4 vCPUs (Intel Xeon 6975P-C).", "r²SCAN+rVV10 single point with band energies, 2 runs (2 atoms, 432 k-points): 3 s (bands at 12 k-points) and 9 s (bands at 97 k-points) on 4 vCPUs.", "r²SCAN+rVV10+SOC single point with band energies, 2 runs (2 atoms, 6×6×6 k-mesh): 3 s (bands at 7 k-points) and 6 s (with a search for the band edges over many further k-points) on 4 vCPUs.", "The learned potential PET-OMat, first guess at the structure, which DFT may not use (2 atoms): 7 s on 4 vCPUs (AMD EPYC).", "r²SCAN+rVV10 single point, 3 runs: from 6 s (2 atoms, 7×7×7 k-mesh, spin-polarised) to 19 s (4 atoms, 192 k-points, spin-polarised) on 4 vCPUs (Intel Xeon), summing to 33 s.", "r²SCAN+rVV10 single point (64 atoms, 72 k-points, spin-polarised): 16 min on 16 vCPUs (Intel Xeon).", "r²SCAN+rVV10 relaxation, 3 runs (2 atoms, spin-polarised): from 12 s (10×10×10 k-mesh, 2 steps) to 80 s (15×15×15 k-mesh, 8 steps) on 4 vCPUs (Intel Xeon), summing to 2.2 min.", "r²SCAN+rVV10 relaxation, 5 runs (spin-polarised): from 16 s (2 atoms, 19×19×19 k-mesh, 4 steps) to 78 s (4 atoms, 576 k-points, 8 steps) on 16 vCPUs (Intel Xeon), summing to 3.9 min.", "r²SCAN+rVV10 single point, 12 runs (spin-polarised): from 5 s (2 atoms, 12×12×12 k-mesh, light settings) to 60 s (4 atoms, 864 k-points, light settings) on 4 vCPUs (Intel Xeon), summing to 4.2 min.", "r²SCAN+rVV10 relaxation, 4 runs (spin-polarised): from 37 s (4 atoms, 3,610 k-points, 7 steps) to 8.9 min (64 atoms, 36 k-points, 6 steps) on 16 vCPUs, summing to 11 min.", "r²SCAN+rVV10 single point with band energies (4 atoms, 4,000 k-points, bands at 396 k-points, spin-polarised): 19 s on 16 vCPUs (Intel Xeon).", "The learned potential PET-OMat, relaxations of the shaken end members, with the choice of their supercell (64 atoms): 97 s on 4 vCPUs (AMD EPYC).", "icet and the learned potential PET-OMat, search for a special quasirandom structure, and its relaxation to start DFT from (64 atoms): 42 s on 4 vCPUs (AMD EPYC).", "r²SCAN+rVV10 single point with band energies, 2 runs (64 atoms, 72 k-points, spin-polarised): 12 min (bands at 7 k-points) and 24 min (bands at 76 k-points) on 16 vCPUs (Intel Xeon).", "HSE06 single point, 2 runs (64 atoms, 4 k-points, spin-polarised): 4.1 to 6.3 min each on 32 vCPUs (Intel Xeon).", "PBEsol+U single point, 2 runs (64 atoms, 2 k-points, spin-polarised): 15 to 35 s each on 16 vCPUs.", "PBEsol+U search for the lowest filling of the orbitals (64 atoms, 2 k-points, spin-polarised, light settings): 81 s on 16 vCPUs (Intel Xeon).", "Together these used 25 vCPU-hours.", "Of these, the runs added for a random alloy's supercell (methods run: r²SCAN+rVV10, a learned potential, HSE06, PBEsol+U) used 25 vCPU-hours.", "A calculation may also rest on runs that weren't added for it.", "Its runs, timed or not, include those on its pure end members."]}}